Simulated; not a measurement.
{"formula": "Ba4As2O", "space_group": "I4/mmm", "property": "Seebeck coefficient against doping and temperature", "of": {"carriers": "electrons"}, "method": {"name": "Boltzmann equation at a constant relaxation time, on r²SCAN's bands with spin–orbit coupling and without rVV10", "program": "The DFT code and BoltzTraP2 26.3.1", "known_error": "In our tests on 18 doped crystals with gaps under 1 eV in r²SCAN, it missed 76 measured coefficients by 24 μV/K in the median, and nine in ten by under 100. Our checks add no k-points between the lines that a note describes, so a value can occasionally be off by several times what they show, above all where many bands cross near an edge, as in a supercell."}, "notes": ["Each mass is that of one parabolic band with as many electrons and the same conductivity or Seebeck coefficient. Those are of the electrons alone, and count the undoped crystal's own among them.", "The values without an axis are for grains of all orientations side by side.", "While one sign of carrier conducts, the coefficient depends on how the relaxation time changes with energy, and not on its length. The second set of values has scattering in proportion to the density of states, which in doped crystals missed measurements by more, nearly always falling short, and sometimes had the wrong sign.", "Doping only moves the Fermi level in the static crystal's bands, which is crude at 10²¹ per cm³. Phonon drag and polarons are left out, and whether the crystal can be so doped or so heated isn't calculated."], "caution": "Some of these results are doubtful; see the notes after them.", "structure": {"cell": {"a": 5.135, "c": 17.232}, "sites": [["Ba", "4c", 0, 0.5, 0], ["Ba", "4e", 0, 0, 0.1751], ["As", "4e", 0, 0, 0.3641], ["O", "2a", 0, 0, 0]], "relaxed_in": "r²SCAN+rVV10", "starting_structure": "a calculated one from the Materials Project"}, "values": {"net_doping_per_cm3": [1e+18, 1e+19, 1e+20, 1e+21], "seebeck_coefficient_microvolt_per_K": {"300 K": [-350, -166, -49, null], "600 K": [-444, -251, -96, null], "900 K": [-479, -310, -142, null]}, "seebeck_coefficient_with_scattering_by_density_of_states_microvolt_per_K": {"300 K": [-300, -121, -17, null], "600 K": [-385, -194, -40, null], "900 K": [-427, -242, -68, null]}, "seebeck_coefficient_by_axis_microvolt_per_K": {"a": {"300 K": [-349, -166, -49, null], "600 K": [-444, -251, -98, null], "900 K": [-480, -312, -145, null]}, "c": {"300 K": [-354, -170, -47, null], "600 K": [-443, -249, -80, null], "900 K": [-468, -295, -113, null]}}, "conductivity_over_relaxation_time_1e18_per_ohm_m_s": {"300 K": [0.094, 0.91, 7.3, null], "600 K": [0.084, 0.82, 6.8, null], "900 K": [0.078, 0.72, 6.0, null]}, "conductivity_over_relaxation_time_by_axis_1e18_per_ohm_m_s": {"a": {"300 K": [0.12, 1.2, 9.5, null], "600 K": [0.11, 1.1, 8.9, null], "900 K": [0.1, 0.95, 8.1, null]}, "c": {"300 K": [0.034, 0.33, 2.7, null], "600 K": [0.031, 0.3, 2.4, null], "900 K": [0.027, 0.25, 2.0, null]}}, "undoped_seebeck_coefficient_microvolt_per_K": {"600 K": -285, "900 K": -266}, "undoped_seebeck_coefficient_with_scattering_by_density_of_states_microvolt_per_K": {"600 K": -547, "900 K": -446}, "undoped_seebeck_coefficient_by_axis_microvolt_per_K": {"a": {"600 K": -270, "900 K": -263}, "c": {"600 K": -407, "900 K": -291}}, "undoped_conductivity_over_relaxation_time_1e18_per_ohm_m_s": {"600 K": 0.00061, "900 K": 0.022}, "undoped_conductivity_over_relaxation_time_by_axis_1e18_per_ohm_m_s": {"a": {"600 K": 0.00081, "900 K": 0.029}, "c": {"600 K": 0.0002, "900 K": 0.0075}}, "undoped_carriers_of_each_sign_per_cm3": {"600 K": 4900000000000000.0, "900 K": 2.2e+17}, "fermi_level_above_the_conduction_band_bottom_eV": {"300 K": [-0.04, 0.04, 0.21, null], "600 K": [-0.14, -0.01, 0.19, null], "900 K": [-0.26, -0.08, 0.15, null]}, "conductivity_mass_in_electron_masses": {"300 K": [0.3, 0.31, 0.39, null], "600 K": [0.34, 0.34, 0.42, null], "900 K": [0.39, 0.39, 0.47, null]}, "seebeck_mass_in_electron_masses": {"300 K": [0.33, 0.33, 0.36, null], "600 K": [0.34, 0.34, 0.37, null], "900 K": [0.36, 0.37, 0.4, null]}, "highest_power_factor_over_relaxation_time_1e10_W_per_m_K2_s": {"300 K": 2.6, "600 K": 7.3, "900 K": 17}, "doping_at_that_power_factor_per_cm3": {"300 K": 2e+19, "600 K": 7e+20, "900 K": 8e+20}, "seebeck_coefficient_at_that_power_factor_microvolt_per_K": {"300 K": -135, "600 K": -54, "900 K": -79}, "with_a_coefficient_of_at_least_100_microvolt_per_K": {"highest_power_factor_over_relaxation_time_1e10_W_per_m_K2_s": {"600 K": 6.8, "900 K": 12}, "doping_at_that_power_factor_per_cm3": {"600 K": 4e+19, "900 K": 2e+20}, "seebeck_coefficient_at_that_power_factor_microvolt_per_K": {"600 K": -142, "900 K": -101}}, "gap_of_these_bands_eV": 0.88}, "ground_state": {"method": "r²SCAN+rVV10", "program": "dft", "energy_above_hull_meV_per_atom": 0, "magnetic_order": "none"}, "notes_on_the_results": {"notes": ["The undoped crystal's own electrons and holes change the coefficient by 10 μV/K or more up to 10¹⁸ per cm³ at 900 K, and the second set's often at heavier doping and lower temperature too. Those values hang on the gap, and on giving electrons and holes the same relaxation time. r²SCAN usually makes a gap too narrow. HSE06 gives these bands a gap of 1.13 eV.", "The bands have a gap of 0.88 eV, against a gap of 0.97 eV without spin–orbit coupling.", "Within 0.3 eV of their bottom, the conduction bands have minima at the zone-boundary point k = (0, 0, 1) (one valley). Here k is in the reciprocal axes of the conventional cell. Valleys with a barrier of under 15 meV between them count as one. Where two bands cross, the interpolation can make the crossing look like a valley.", "The sums count the calculated bands' states within 1.2 eV of the band edges, with BoltzTraP2's limit on the Fermi function's argument (fd._FD_XMAX) set to 60. For the second set, our script finds the mean squared velocity at each energy in bins of 0.005 meV, on up to eight randomly shifted k-meshes.", "BoltzTraP2 interpolated the bands from 192 k-points that symmetry leaves distinct, and misses further points near the edges by about 4 meV. The crystal's lattice planes lie up to 8.6 Å apart, so each k-point near a band edge was put on a line of 16 across the zone, at right angles to those planes. As a check, the sums were repeated with lines of half as many, and with a Fourier series that is smoother from one line to the next, each time with other random shifts. That changes the given tables of Seebeck coefficients and conductivities by 1% or less, with a coefficient's size taken as at least 86 μV/K and at most 500.", "The undoped values hang on the gap, and the coefficient above all on the assumption that electrons and holes have the same relaxation time. At 600 K they hold only for a perfect crystal, since a real one's defects can outnumber so few carriers. At 300 K so few carriers cross the gap that they aren't given.", "A null Seebeck coefficient at one doping is where the Fermi level would lie over 0.5 eV beyond the gap, which wasn't calculated.", "The highest power factor is sought among the dopings of 10¹⁷ to 10²¹ per cm³ that give the coefficient the carriers' own sign, and leave the Fermi level within 0.5 eV of the gap. At 600 and 900 K it is still rising at one of those limits. At 600 and 900 K its coefficient is under 100 μV/K in size, so the carriers' own conduction of heat would leave a poor thermoelectric.", "The remaining notes are on the crystal's structure and ground state.", "At its size, the gap in r²SCAN+rVV10 is typically 20 to 40% too narrow, by our tests, and can be under half the real one."]}, "run_times": {"this_property": ["r²SCAN single point, 2 runs (7 atoms): 7 s (75 k-points) and 12 s (200 k-points) on 4 vCPUs (AMD EPYC).", "r²SCAN single point with band energies, 2 runs (7 atoms, 100 k-points): 8 s (bands at 3 k-points) and 15 s (bands at 60 k-points) on 4 vCPUs (AMD EPYC).", "r²SCAN+SOC single point with band energies, 3 runs (7 atoms, 100 k-points): from 9 s (bands at 19 k-points) to 14 s (bands at 38 k-points) on 16 vCPUs (AMD EPYC), summing to 37 s.", "r²SCAN+SOC single point with band energies (7 atoms, 100 k-points, bands at 138 k-points): 3.9 min on 4 vCPUs (Intel Xeon).", "BoltzTraP2, band interpolation and Boltzmann transport, 3 runs (7 atoms, 11 bands): from 13 s to 14 s (both of those: 192 irreducible k-points) on 4 vCPUs (AMD EPYC), summing to 40 s.", "BoltzTraP2, band interpolation and search for valleys (7 atoms, 11 bands, 60 irreducible k-points): 4 s on 4 vCPUs (AMD EPYC).", "Together these used 31 vCPU-minutes."]}}